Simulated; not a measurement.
{"formula": "NbMn2Pd9", "space_group": "P4/mmm", "property": "Bader charges", "method": {"name": "r²SCAN, with Bader's analysis of the density", "program": "our DFT code", "known_error": "In our tests on over 100 crystals, our DFT code's and VASP's mean charges of an element differed by 0.01 e in the median, and by about 0.3 e at most, in perchlorates, where our DFT code's match a calculation with all the electrons."}, "notes": ["Sites are numbered by element in the order of the structure's list, and are given only where an element's atoms differ by 0.05 e or more.", "A Bader charge is not an oxidation state: in a salt it's usually smaller, and in an alloy it also counts how the atoms share the space.", "Our own script averages the atoms' charges, and gives any maximum of the density on a bond between two like atoms of a non-metal or metalloid to those atoms.", "Electrons between the atoms, as in an electride, count as an atom's unless the density has a maximum there.", "The remaining notes are on the crystal's structure and ground state.", "r²SCAN can give a metal moments that are too large, or that the real one lacks, and can choose the wrong order."], "caution": "The crystal's structure or ground state is in some doubt; see the notes after the results.", "structure": {"cell": {"a": 3.918, "c": 11.745}, "sites": [["Nb", "1a", 0, 0, 0], ["Mn", "2g", 0, 0, 0.3386], ["Pd", "1c", 0.5, 0.5, 0], ["Pd", "2e", 0, 0.5, 0.5], ["Pd", "2h", 0.5, 0.5, 0.3315], ["Pd", "4i", 0, 0.5, 0.1638]], "relaxed_in": "r²SCAN", "starting_structure": "a calculated one from the Alexandria database"}, "values": {"mean_charges_e": {"Nb": 1.55, "Mn": 0.95, "Pd": -0.38}, "charges_of_unlike_sites_e": {"Pd1": -0.44, "Pd2": -0.36, "Pd3": -0.35, "Pd4": -0.4}, "mean_basin_volumes_Å3": {"Nb": 12.5, "Mn": 11.1, "Pd": 16.2}}, "ground_state": {"method": "r²SCAN", "program": "our DFT code", "energy_above_hull_meV_per_atom": 14, "magnetic_order": "antiferromagnetic", "kind_of_order_is_decided_in_this_method": false}, "notes_on_the_results": {"notes": ["The remaining notes are on the crystal's structure and ground state.", "The magnetic order is undecided, since the lowest states are too close to rank with confidence."]}, "run_times": {"this_property": ["Our DFT code, r²SCAN single point with Bader charges (12 atoms, 486 k-points, spin-polarised): 51 s on 16 vCPUs (AMD EPYC)."]}}